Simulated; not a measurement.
{"formula": "ZrZn2", "space_group": "P6/mmm", "property": "plasma frequency and Fermi velocity", "method": {"name": "r²SCAN", "program": "The DFT code and BoltzTraP2 26.3.1", "known_error": "In our tests on 28 metals, its plasma frequencies missed the measured ones by 13% in the median and were mostly too high, most of all in the magnets Fe and FeSn, at 1.7 and 2.6 times the measured."}, "notes": ["BoltzTraP2 interpolated the bands from 297 irreducible k-points. The sums over the Fermi surface are at 300 K, without spin–orbit coupling. The plasma frequency is Drude's, unscreened. All electrons are taken to have one mean free path λ, which isn't calculated. Correlations that make electrons heavier are left out."], "values": {"plasma_frequency_eV": 4.44, "rms_fermi_velocity_1e5_m_per_s": 4.23, "resistivity_times_mean_free_path_1e-16_ohm_m2": 11.3, "lowest_plasma_frequency_eV": 4.27, "highest_plasma_frequency_eV": 4.75, "resistivity_times_mean_free_path_along_best_axis_1e-16_ohm_m2": 9.77, "resistivity_times_mean_free_path_along_worst_axis_1e-16_ohm_m2": 12.2}, "structure": {"cell": {"a": 4.276, "c": 3.225}, "sites": [["Zr", "1a", 0, 0, 0], ["Zn", "2d", "1/3", "2/3", 0.5]], "relaxed_in": "r²SCAN", "starting_structure": "a calculated one from the Alexandria database"}, "ground_state": {"method": "r²SCAN", "program": "dft", "energy_above_hull_meV_per_atom": 23, "magnetic_order": "none"}, "notes_on_the_results": {"notes": ["The plasma frequency is 4.27 eV in the ab plane and 4.75 along c, with a root mean square of 4.44. On their own k-mesh, these sums have 0.71 states per eV and atom at the Fermi level.", "The resistivity times λ is 12.2 × 10⁻¹⁶ Ω m² in the ab plane and 9.77 along c, with a harmonic mean of 11.3.", "The remaining notes are on the crystal's structure and ground state.", "The crystal lies 23 meV per atom above another structure of this formula, a measured one (COD 1540924) in space group Fd-3m."]}, "run_times": {"this_property": ["r²SCAN single point with band energies, 3 runs (3 atoms, 972 k-points): from 9 s (bands at 128 k-points) to 10 s (bands at 320 k-points) on 4 vCPUs (Intel Xeon), summing to 28 s.", "BoltzTraP2, band interpolation and Boltzmann transport, 2 runs (3 atoms, 3 bands): 6 s (128 irreducible k-points) and 6 s (297 irreducible k-points) on 4 vCPUs (Intel Xeon).", "Together these used 2.7 vCPU-minutes."]}}